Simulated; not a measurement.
{"formula": "K4AuBrCl2", "space_group": "P2/m", "property": "band gap", "method": {"name": "HSE06, without phonons or spin–orbit coupling, but for the values that name the coupling", "program": "dft", "known_error": "In our tests on 150 semiconductors to which it gave 1 to 4 eV, HSE06 missed the measured gap by 0.3 eV on average, and was up to about 1 eV too narrow in ionic ones."}, "notes": ["The change that spin–orbit coupling makes to the gap is from HSE06 made self-consistent with it.", "In our tests on 16 gaps under 4 eV, HSE06 with the coupling was 0.2 eV narrower than measured on average, and it can be 1 eV narrower in an ionic crystal.", "Coordinates of k are in the reciprocal axes of the conventional cell."], "structure": {"cell": {"a": 7.826, "b": 4.493, "c": 7.88, "beta": 109.15}, "sites": [["K", "2m", 0.2468, 0, 0.7365], ["K", "2n", 0.2569, 0.5, 0.2653], ["Au", "1a", 0, 0, 0], ["Br", "1e", 0.5, 0.5, 0], ["Cl", "1f", 0, 0.5, 0.5], ["Cl", "1g", 0.5, 0, 0.5]], "relaxed_in": "r²SCAN+rVV10", "starting_structure": "a calculated one from the Alexandria database"}, "values": {"band_gap_eV": 3.73, "gap_type": "direct", "valence_top_at": "zone-boundary point k = (0, 0.5, 0)", "conduction_bottom_at": "zone-boundary point k = (0, 0.5, 0)", "least_direct_gap_eV": 3.73, "band_gap_with_spin_orbit_eV": 3.65, "least_direct_gap_with_spin_orbit_eV": 3.65}, "ground_state": {"method": "r²SCAN+rVV10", "program": "dft", "energy_above_hull_meV_per_atom": 41, "band_gap_eV": 3.49, "band_gap_with_spin_orbit_eV": 3.37, "magnetic_order": "none"}, "run_times": {"this_property": ["HSE06 single point with band energies, 2 runs (8 atoms): 10 s (18 k-points, bands at 1 k-point) and 25 s (30 k-points, bands at 6 k-points) on 16 vCPUs (Intel Xeon).", "HSE06+SOC single point with band energies (8 atoms, 18 k-points, bands at 1 k-point): 44 s on 16 vCPUs (Intel Xeon).", "Together these used 21 vCPU-minutes."]}}